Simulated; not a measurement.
{"formula": "KI", "space_group": "Fm-3m", "property": "sound speeds, the Debye temperature, and rough estimates of the thermal conductivity", "method": {"name": "Christoffel's equation for sound, starting from the crystal as relaxed in SCAN", "program": "VASP 6.6.1", "run_in": "SCAN", "by_quantity": ["Debye temperature, longitudinal speed of sound, transverse speed of sound: SCAN, from the elastic constants"], "in_general": "The elastic constants, from strained cells in the ground state's own method, give the speeds and the Debye temperature. Cahill's model gives the conductivity of a glass, and Slack's formula a rough one for the crystal, with no scattering calculated and the anharmonicity guessed from Poisson's ratio. In our test on 51 measured crystals, with r²SCAN's elastic constants, Slack's was typically off by a factor of 2.6, either way. The ground state's own program gives the stresses. Our own scripts fit the elastic constants to them, and apply the published formulas."}, "values": {"longitudinal_sound_speed_of_a_polycrystal_in_km/s": 2.64, "shear_sound_speed_of_a_polycrystal_in_km/s": 1.47, "Debye_mean_of_the_sound_speeds_in_km/s": 1.56, "highest_sound_speed_in_any_direction_in_km/s": 3.19, "lowest_sound_speed_in_any_direction_in_km/s": 1.12, "acoustic_impedance_of_a_polycrystal_in_MRayl": 8.3, "Debye_temperature_from_the_elastic_constants_in_K": 132, "least_lattice_thermal_conductivity_at_300_K_by_Cahill's_model_in_W/(m_K)": 0.25, "lattice_thermal_conductivity_at_300_K_by_Slack's_formula_in_W/(m_K)": 1.7}, "structure": {"cell": {"a": 7.052}, "sites": [["K", "4a", 0, 0, 0], ["I", "4b", 0.5, 0.5, 0.5]], "relaxed_in": "SCAN", "starting_structure": "a measured one from the Crystallography Open Database"}, "notes_on_the_results": {"notes": ["Sound, from the elastic constants by VASP's SCAN: in a polycrystal 2.64 km/s lengthwise and 1.47 in shear, from a bulk modulus of 12.9 GPa, a shear modulus of 6.8 GPa and a density of 3.14 g/cm³. Its acoustic impedance is 8.3 MRayl.", "The three waves' speeds in km/s are 3.19, 1.12 and 1.12 along a. Over all directions they range from 1.12 to 3.19.", "Debye temperature: 132 K, from a mean speed of 1.56 km/s, which is over the single crystal's directions and weights the slowest waves most.", "Cahill's model gives 0.25 W/(m K) at 300 K for the conductivity that its lattice would have as a glass, which is roughly the least that it could have.", "Slack's formula gives 1.7 W/(m K) at 300 K, for 2 atoms in the primitive cell and a Grüneisen parameter of 1.64, which is only guessed from Poisson's ratio, 0.28. No scattering of phonons was calculated."]}, "run_times": {"this_calculation": ["The learned potential PET-OMat, finite-difference Hessian to precondition DFT's relaxation, 2 runs (2 atoms): 1 s each on 4 vCPUs (AMD EPYC).", "VASP, SCAN relaxation in a fixed cell for the elastic constants, 2 runs (2 atoms, 6×6×6 k-mesh, 1 step): 32 to 41 s each on 4 vCPUs (Intel Xeon).", "Together these used 5.0 vCPU-minutes."]}}